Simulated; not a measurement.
{"material": "amorphous As₂₆S₇₄", "family": "infrared chalcogenide glasses", "design": {"base": "S", "second": "As", "second_percent": 26, "third": null, "third_percent": 0, "fourth": null, "fourth_percent": 0}, "nominal_atomic_percent": {"As": 26.0, "S": 74.0}, "method": "One cell of this glass, which learned potentials quenched from the melt and DFT then relaxed. One cell's values scatter about the glass's. The melts were cooled under a load, which was chosen to bring six trial glasses near their measured densities. So fast a quench leaves more disorder than a real glass has, and the composition may really crystallise or unmix. VASP then calculated the cells in r²SCAN+rVV10 at one k-point, without spin. A cell counts as relaxed if no force is over 0.15 eV/Å. A learned potential proposes how the ions follow a strain or a field, and directions in which it slides are pinned. That can leave one cell's modulus a fifth too high. The moduli are Voigt's averages, an upper bound. Neighbours are counted within 0.4 Å of the sum of their covalent radii but not across four-membered rings, and their means are over the atoms. The mean bond length averages each kind of bond's median. The formation energy is from the elements' crystals and molecules, whose runs had their own cutoff and k-meshes, with no correction. The electrons' responses are plain r²SCAN's. The spectrum is of independent electrons on a finer mesh, with the empty bands raised by HSE06's shift. Tauc's line is fitted where α is 100,000 to 400,000 per cm. The index is at 1550 nm, from that spectrum alone. The index leaves out the defects' absorption, below the Tauc gap or under 0.25 eV in r²SCAN. A nearly gapless cell's index can be a fifth from the others'.", "check_against_measurements": {"summary": "Against measurements on chalcogenide films and glasses, this method's mean error, and its root-mean-square error in a change, were: density 3% low and 4% (32 cases, and 1 with no value); Young's modulus 14% low and 20% (32 cases); index 7% high and 11% (18 cases); dielectric constant κ 4% high and 24% (8 cases, and 2 with no value); Tauc gap 22% low and 29% (27 cases). Over amorphous materials of all sorts, they were 1% high and 2% for 50 bond lengths, and 1% high and 13% for 53 coordination numbers. Between like materials the Tauc gap did no better than predicting no change. There were too few cases to judge dielectric constant κ. No formation energy or thermal conductivity was compared.", "properties": {"density": {"bar": "met", "least_change_taken_as_resolved": "10%"}, "Young's modulus": {"bar": "missed, with an error in a change of 20%, against a bar of 13% and 44% for predicting no change", "least_change_taken_as_resolved": "22%"}, "refractive index": {"bar": "missed, with an error in a change of 11%, against a bar of 3.5% and 22% for predicting no change", "least_change_taken_as_resolved": "13%"}, "mean bond length": {"bar": "missed, with an error in a change of 2.7% among films, against a bar of 2% and 22% for predicting no change", "least_change_taken_as_resolved": "4%"}, "mean coordination number": {"bar": "missed, with an error in a change of 13% (15% among films), against a bar of 10% and 69% for predicting no change", "least_change_taken_as_resolved": "17%"}}, "failed": {"Tauc gap, between like materials": "an error in a change of 29%, against a bar of 9% and 24% for predicting no change"}}, "atoms_in_the_cell": {"As": 26, "S": 74}, "density_g_per_cm3": 2.722, "youngs_modulus_gpa": 10.448, "mean_coordination": 2.24, "mean_bond_length_angstrom": 2.22, "formation_energy_ev_per_atom": 0.001, "bulk_modulus_gpa": 9.957, "shear_modulus_gpa": 3.942, "failures": [], "structure_from_the_learned_potential": {"cubic_cell_side_angstrom": 13.893, "positions_angstrom": {"As": [[6.104, 1.094, 10.654], [7.512, 11.851, 9.383], [5.803, 12.977, 6.792], [11.228, 9.349, 3.91], [8.731, 2.672, 9.823], [3.6, 7.962, 12.343], [12.783, 3.535, 10.15], [5.204, 5.153, 8.755], [10.523, 7.857, 0.337], [4.533, 10.483, 0.289], [11.645, 13.442, 2.613], [8.153, 9.754, 3.696], [10.06, 5.302, 12.399], [2.143, 2.95, 12.264], [4.185, 4.806, 3.15], [12.97, 10.101, 8.775], [2.664, 11.564, 5.732], [0.293, 11.093, 3.379], [3.206, 6.638, 1.671], [6.898, 6.444, 4.188], [8.542, 10.057, 12.229], [12.636, 3.043, 13.372], [2.359, 5.695, 9.945], [12.843, 6.617, 2.394], [12.276, 12.844, 11.904], [12.758, 6.77, 9.863]], "S": [[13.163, 12.099, 1.617], [10.257, 5.644, 0.772], [7.084, 7.064, 11.54], [1.677, 1.604, 10.413], [3.974, 1.865, 13.105], [9.586, 9.408, 5.444], [1.066, 9.249, 7.971], [3.88, 6.995, 8.814], [12.121, 10.576, 12.107], [11.24, 5.121, 9.415], [1.856, 12.191, 9.071], [8.162, 7.637, 2.764], [9.888, 10.513, 2.425], [13.687, 9.953, 10.969], [12.458, 10.987, 4.875], [3.989, 11.981, 12.498], [12.804, 8.055, 0.685], [7.248, 6.149, 8.43], [2.647, 3.222, 2.479], [8.916, 12.272, 7.554], [2.804, 4.342, 6.694], [3.185, 2.014, 9.057], [5.331, 2.847, 11.915], [10.439, 12.98, 13.244], [11.636, 1.769, 8.108], [9.637, 1.719, 7.899], [6.744, 11.712, 0.691], [2.421, 9.127, 13.774], [0.513, 5.724, 8.605], [5.987, 8.092, 5.513], [2.427, 2.375, 7.161], [10.906, 0.566, 0.667], [0.356, 6.757, 5.372], [0.571, 7.767, 3.564], [0.9, 4.043, 3.029], [7.737, 12.151, 5.888], [13.408, 4.72, 12.067], [8.262, 9.8, 9.998], [7.736, 5.287, 12.273], [5.703, 11.196, 8.246], [1.667, 7.151, 11.499], [9.849, 2.731, 3.162], [2.796, 13.069, 7.444], [8.722, 6.013, 5.487], [11.187, 3.459, 4.532], [10.503, 7.465, 11.964], [4.84, 4.511, 6.556], [1.257, 12.843, 4.485], [13.098, 1.286, 2.955], [4.104, 8.128, 4.683], [0.663, 1.775, 13.501], [4.678, 12.323, 4.941], [8.082, 4.867, 7.032], [6.719, 2.302, 8.82], [12.511, 1.854, 4.816], [5.844, 3.881, 1.891], [4.388, 6.229, 13.737], [4.431, 8.39, 2.674], [2.447, 10.249, 9.152], [7.139, 11.829, 12.6], [12.266, 13.673, 8.479], [8.276, 1.041, 11.331], [0.295, 5.081, 1.31], [7.03, 8.455, 13.043], [11.073, 12.894, 9.91], [8.7, 1.271, 4.054], [5.81, 2.011, 2.725], [6.865, 2.101, 4.495], [2.765, 13.293, 1.126], [2.164, 12.575, 13.204], [3.378, 11.517, 1.989], [11.573, 2.13, 11.521], [11.761, 8.236, 8.436], [12.356, 6.475, 5.762]]}}, "structure_relaxed_by_dft": {"cubic_cell_side_angstrom": 13.814, "positions_angstrom": {"As": [[6.171, 1.173, 10.835], [7.513, 11.884, 9.212], [5.627, 12.993, 6.683], [10.9, 9.429, 3.808], [8.802, 2.748, 9.902], [3.76, 7.793, 12.342], [12.811, 3.49, 10.06], [5.401, 5.163, 8.727], [10.37, 7.978, 0.256], [4.449, 10.531, 0.289], [11.514, 13.467, 2.507], [7.828, 9.777, 3.644], [10.092, 5.271, 12.403], [2.149, 2.899, 12.236], [4.11, 4.806, 3.268], [13.039, 9.953, 8.562], [2.526, 11.519, 5.593], [0.081, 11.035, 3.367], [3.231, 6.662, 1.755], [6.87, 6.414, 4.145], [8.48, 10.059, 12.06], [12.512, 3.013, 13.25], [2.547, 5.648, 9.887], [12.543, 6.71, 2.441], [12.265, 12.666, 11.757], [12.803, 6.735, 9.803]], "S": [[12.897, 11.962, 1.549], [10.134, 5.803, 0.861], [7.098, 6.994, 11.41], [1.746, 1.502, 10.411], [3.948, 1.822, 13.17], [9.279, 9.418, 5.375], [1.203, 9.023, 7.85], [4.03, 7.007, 8.766], [12.027, 10.402, 11.811], [11.258, 5.092, 9.417], [1.834, 12.002, 8.946], [7.927, 7.688, 2.622], [9.554, 10.618, 2.38], [13.689, 9.827, 10.793], [12.145, 11.011, 4.843], [3.829, 11.888, 12.354], [12.651, 8.176, 0.766], [7.509, 6.01, 8.359], [2.501, 3.339, 2.442], [8.765, 12.409, 7.317], [2.994, 4.3, 6.805], [3.295, 1.834, 9.097], [5.371, 2.882, 12.156], [10.404, 12.737, 13.071], [11.662, 1.907, 8.05], [9.662, 1.691, 8.022], [6.755, 11.871, 0.553], [2.557, 8.998, 13.773], [0.642, 5.61, 8.619], [6.084, 8.043, 5.556], [2.618, 2.318, 7.205], [10.687, 0.503, 0.498], [0.391, 6.425, 5.261], [0.481, 7.707, 3.661], [0.747, 4.079, 3.076], [7.53, 12.12, 5.74], [13.419, 4.666, 12.025], [8.248, 9.801, 9.822], [7.751, 5.26, 12.221], [5.625, 11.244, 8.198], [1.806, 7.01, 11.523], [9.709, 2.577, 3.111], [2.679, 12.987, 7.337], [8.782, 5.95, 5.302], [11.05, 3.364, 4.431], [10.497, 7.403, 11.839], [5.02, 4.465, 6.549], [1.088, 12.805, 4.4], [13.042, 1.323, 2.823], [4.121, 8.009, 4.909], [0.629, 1.763, 13.467], [4.547, 12.248, 4.82], [8.183, 4.771, 6.841], [6.782, 2.285, 8.92], [12.445, 1.822, 4.701], [5.696, 3.651, 2.106], [4.595, 6.207, 0.058], [4.098, 8.525, 2.935], [2.562, 10.11, 8.985], [7.012, 11.8, 12.373], [12.445, 13.739, 8.371], [8.352, 1.207, 11.495], [0.118, 5.189, 1.433], [6.99, 8.433, 12.873], [11.258, 12.748, 9.638], [8.624, 1.106, 4.068], [5.568, 1.912, 3.201], [6.906, 2.005, 4.755], [2.517, 13.252, 0.986], [1.971, 12.443, 13.009], [3.156, 11.531, 1.908], [11.566, 2.057, 11.368], [11.805, 8.083, 8.26], [12.387, 6.146, 5.828]]}}, "run_times": ["melt and quench on a learned NEP in LAMMPS, and an anneal on PET-MAD-S 1.6, 6 runs (100 atoms): 1,163 to 1,465 s each on 4 vCPUs (AMD EPYC).", "r²SCAN+rVV10 relaxation in VASP, 6 runs (100 atoms): 311 to 2,102 s each on 16 vCPUs (AMD EPYC, Intel Xeon).", "r²SCAN response to a field in VASP, 4 runs (100 atoms): 1,249 to 3,400 s each on 16 vCPUs (AMD EPYC, Intel Xeon).", "r²SCAN+rVV10 force constants in VASP, with no result: 412 s on 16 vCPUs (AMD EPYC).", "r²SCAN+rVV10 elastic constants in VASP, 6 runs (100 atoms): 688 to 2,410 s each on 16 vCPUs (AMD EPYC, Intel Xeon).", "HSE06 levels in VASP, 4 runs (100 atoms): 73 to 203 s each on 16 vCPUs (AMD EPYC).", "r²SCAN optical spectrum in VASP, 4 runs (100 atoms): 312 to 615 s each on 16 vCPUs (AMD EPYC, Intel Xeon).", "r²SCAN+rVV10 force constants in VASP, 3 runs (100 atoms): 572 to 649 s each on 16 vCPUs (AMD EPYC, Intel Xeon)."]}